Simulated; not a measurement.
{"formula": "RaGdFe2O5", "space_group": "P4/mmm", "property": "orbital make-up of the electronic states", "method": {"name": "r²SCAN+U (U = 2.5 eV on Fe), with Löwdin's projections of the states", "program": "our DFT code", "known_error": "In our tests on eleven compounds of Cr to Ni, VASP's U, which acts on other orbitals than our DFT code's, gave the d states 1 to 9 points more of the valence edge, in one made the lowest empty state another band's, and moved the d states' centre up by up to 0.4 eV and the anion's p down by up to 0.6 in the five where those were compared, while another choice of orbitals often changes a share by 10 to 60% of itself."}, "notes": ["Our DFT code projects the states on free atoms' orbitals, made orthogonal by Löwdin's method, and our own script averages over energy, so counts and shares are approximate.", "A shell's centre is the mean energy of the middle 80% of its filled states, over all its element's atoms, and its marks are the means around their 10% and 90% points. Its count includes its share of the bonds, so a formally empty shell has one too.", "What a shell has below the lowest energy that is counted, as in the 2s bands of N, O and F, is left out, so its count can be short.", "r²SCAN puts Gd's filled 4f states about 3 eV too high, and its empty ones too low.", "Energies are from the valence-band top, and states are counted down to −12 eV. A shell may have gaps between its marks, so its centre is a mean and needn't be a level. Weight in a distant band can pull a mark far out, and the centre too.", "The U lowers the filled states of the shell that it acts on and raises the empty ones, so these figures depend on its size.", "The shares of the highest filled and the lowest empty state are means over any states that are degenerate with them. Those within 0.3 eV can differ, since a flatter band nearby can outweigh that state.", "The rest of the states lies in shells that aren't named, such as most elements' outer s, or in no orbital, as between the atoms. Most metals' empty p shells aren't projected on, so their neighbours' counts and shares take in part of that weight.", "The empty d shell of Ra is projected on for the shares, and not for the counts.", "The d shells of Ra and Gd are wide enough to take in part of the neighbours' states, so their weight in the filled states can be too high.", "These states are calculated without spin–orbit coupling, which would split Gd 4f.", "The remaining notes are on the crystal's structure and ground state.", "Nearly all the compounds of Ra from which the hull is built are copies of like elements' compounds, so a missing competing phase is likelier than usual.", "In our tests on oxides, the gap in r²SCAN with a U missed measured ones by 0.5 eV on average, and was about as often too wide as too narrow.", "r²SCAN+U can choose the wrong magnetic order, or give one to a crystal that really has none."], "caution": "The crystal's structure or ground state is in some doubt; see the notes after the results.", "values": {"filled_shells": {"Gd 5d": {"electrons_per_atom": 1.3, "centre_eV": -4.62, "lower_mark_eV": -7.1, "upper_mark_eV": -2.3}, "Gd 4f": {"electrons_per_atom": 7.1, "centre_eV": -4.48, "lower_mark_eV": -4.8, "upper_mark_eV": -3.9}, "Fe 3d": {"electrons_per_atom": 5.9, "centre_eV": -6.03, "lower_mark_eV": -7.5, "upper_mark_eV": -2.2}, "O 2p": {"electrons_per_atom": 5.2, "centre_eV": -3.96, "lower_mark_eV": -6.7, "upper_mark_eV": -2.3}}, "shares_within_0.3_eV_of_the_valence_band_top_percent": {"Fe 3d": 54, "O 2p": 28, "Gd 5d": 6, "Gd 4f": 1, "the rest": 10}, "shares_within_0.3_eV_of_the_conduction_band_bottom_percent": {"Fe 3d": 74, "O 2p": 20, "Gd 4f": 1, "the rest": 5}, "shares_of_the_highest_filled_state_percent": {"Fe 3d": 54, "O 2p": 32, "Gd 5d": 7, "the rest": 6}, "shares_of_the_lowest_empty_state_percent": {"Fe 3d": 76, "O 2p": 17, "Gd 4f": 1, "the rest": 6}}, "structure": {"cell": {"a": 3.974, "c": 7.57}, "sites": [["Ra", "1a", 0, 0, 0], ["Gd", "1b", 0, 0, 0.5], ["Fe", "2h", 0.5, 0.5, 0.2713], ["O", "1c", 0.5, 0.5, 0], ["O", "4i", 0, 0.5, 0.3108]], "relaxed_in": "r²SCAN+U (U = 2.5 eV on Fe)", "starting_structure": "a guess, made by putting other elements into another crystal's structure, with its cell estimated from like compounds, by learned potentials and a fit to DFT's volumes"}, "ground_state": {"method": "r²SCAN+U", "program": "our DFT code", "energy_above_hull_meV_per_atom": 24, "magnetic_order": "antiferromagnetic"}, "notes_on_the_results": {"notes": ["The remaining notes are on the crystal's structure and ground state.", "The lowest calculated mixture of competing phases rests on the fitted energy of Fe, with which that metal's compounds are usually off by 0.1 eV for each of its atoms, and seldom by over 0.3. Alloys and other metal-rich compounds of Fe are left out in r²SCAN+U, and one of them might lower the mixture."]}, "run_times": {"this_property": ["Our DFT code, r²SCAN+U single point with density of states, 2 runs (18 atoms, 6×6×6 k-mesh, 11×11×11 k-mesh for the density of states, spin-polarised): 79 to 89 s each on 16 vCPUs.", "Of these, the runs added for the analysis of the shells (methods run: r²SCAN+U) used 21 vCPU-minutes.", "Of these, the runs added for the analysis of the band edges (methods run: r²SCAN+U) used 24 vCPU-minutes.", "A calculation may also rest on runs that weren't added for it."]}}